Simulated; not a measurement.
{"formula": "Nb3GeB", "space_group": "Cmcm", "property": "orbital make-up of the electronic states", "method": {"name": "r²SCAN, with Löwdin's projections of the states", "program": "our DFT code", "known_error": "In our tests on 61 crystals, our DFT code and VASP agreed within 0.05 eV on a centre and 1 point on a share nine times in ten, but another choice of orbitals often changes a share by 10 to 60% of itself, and typically moves a centre by 0.1 eV, or by 0.3 for an early metal's d and 0.7 for a metal's p."}, "notes": ["Our DFT code projects the states on free atoms' orbitals, made orthogonal by Löwdin's method, and our own script averages over energy, so counts and shares are approximate.", "A shell's centre is the mean energy of the middle 80% of its filled states, over all its element's atoms, and its marks are the means around their 10% and 90% points. Its count includes its share of the bonds, so a formally empty shell has one too.", "Energies are from the Fermi level, and states are counted down to −17 eV. A shell may have gaps between its marks, so its centre is a mean and needn't be a level. Weight in a distant band can pull a mark far out, and the centre too.", "Densities of states are of both spins, and are converged to about 5%, except beside narrow peaks and in dips. Those at the Fermi level are averaged over about 0.1 eV, so beside a steep edge they take in its tail.", "The rest of the states lies in shells that aren't named, such as most elements' outer s, or in no orbital, as between the atoms. Most metals' empty p shells aren't projected on, so their neighbours' counts and shares take in part of that weight."], "values": {"filled_shells": {"Nb 4d": {"electrons_per_atom": 4.2, "centre_eV": -2.54, "lower_mark_eV": -6.0, "upper_mark_eV": -0.8}, "Ge 4s": {"electrons_per_atom": 1.3, "centre_eV": -9.47, "lower_mark_eV": -10.3, "upper_mark_eV": -6.3}, "Ge 4p": {"electrons_per_atom": 2.9, "centre_eV": -3.43, "lower_mark_eV": -5.3, "upper_mark_eV": -1.7}, "B 2p": {"electrons_per_atom": 2.4, "centre_eV": -3.07, "lower_mark_eV": -4.9, "upper_mark_eV": -1.6}}, "states_at_the_fermi_level_per_eV_per_atom": 0.31, "mean_states_per_eV_per_atom_in_ranges_from_the_fermi_level": {"−1.5 to 0 eV": 0.53, "−0.3 to 0 eV": 0.29, "0 to 0.3 eV": 0.37, "0 to 1.5 eV": 0.52}, "shares_at_the_fermi_level_percent": {"Nb 4d": 87, "B 2p": 6, "Ge 4p": 4, "the rest": 3}, "states_at_the_fermi_level_per_eV_per_atom_of_its_element": {"Nb 4d": 0.46, "Ge 4s": 0.004, "Ge 4p": 0.059, "B 2p": 0.092}}, "structure": {"cell": {"a": 3.423, "b": 10.44, "c": 8.54}, "sites": [["Nb", "4c", 0, 0.053, 0.25], ["Nb", "8f", 0, 0.3628, 0.0567], ["Ge", "4c", 0, 0.7456, 0.25], ["B", "4a", 0, 0, 0]], "relaxed_in": "r²SCAN", "starting_structure": "a calculated one from the Open Quantum Materials Database"}, "ground_state": {"method": "r²SCAN", "program": "our DFT code", "energy_above_hull_meV_per_atom": 77, "magnetic_order": "none"}, "notes_on_the_results": {"notes": ["Within 1.5 eV of the Fermi level the density of states, per eV and atom and averaged over about 0.1 eV, is highest (0.95) at the lower end of that range. Within 1.5 eV of the Fermi level it is lowest (0.27) at −0.10 eV."]}, "run_times": {"this_property": ["Our DFT code, r²SCAN single point with density of states (10 atoms, 484 k-points, 3,200-point k-mesh for the density of states): 35 s on 16 vCPUs (AMD EPYC)."]}}